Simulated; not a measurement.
{"formula": "CaSn(H2PO2)6", "space_group": "R-3", "property": "spin–orbit splittings at the band edges", "method": {"name": "r²SCAN with spin–orbit coupling", "program": "dft", "known_error": "In our tests on 11 semiconductors with no atom heavier than tellurium, r²SCAN's split-off energies were typically 5% under the measured ones (in Carrier and Wei, arXiv:cond-mat/0403409), while its gaps are usually too narrow, and its spin splittings have had only one test against measurement (Sakano et al., arXiv:1205.3005)."}, "notes": ["The bands, and so the gap, were made self-consistent with spin–orbit coupling, with no atom moved.", "The crystal has an inversion, which with time reversal keeps every level twofold, so no band's spins are split.", "Coordinates of k are in the reciprocal axes of the conventional cell.", "The remaining notes are on the crystal's structure and ground state.", "The gap in r²SCAN+rVV10 is typically 20 to 30% too narrow, by our tests."], "structure": {"cell": {"a": 11.644, "c": 9.729}, "sites": [["Ca", "3a", 0, 0, 0], ["Sn", "3b", 0, 0, 0.5], ["H", "18f", 0.0071, 0.3636, 0.9445], ["H", "18f", 0.0375, 0.5123, 0.3157], ["P", "18f", 0.0332, 0.8121, 0.7174], ["O", "18f", 0.0496, 0.8691, 0.8585], ["O", "18f", 0.0581, 0.1654, 0.3819]], "relaxed_in": "r²SCAN+rVV10", "starting_structure": "a measured one from the Crystallography Open Database"}, "values": {"r²SCAN_gap_without_the_coupling_eV": 5.04, "r²SCAN_gap_with_the_coupling_eV": 5.05, "valence_top_at": "zone-boundary point k = (0, 1, 0.5)", "conduction_bottom_at": "near k = (0, 0.02, 0.79)", "valence_spin_splitting_meV": 0, "valence_spin_splitting_coefficient_α_eV_Å": 0, "conduction_spin_splitting_meV": 0, "conduction_spin_splitting_coefficient_α_eV_Å": 0}, "ground_state": {"method": "r²SCAN+rVV10", "program": "dft", "energy_above_hull_meV_per_atom": 63, "magnetic_order": "none"}, "notes_on_the_results": {"notes": ["Without the coupling, neither edge is a threefold level that lies clear of the other bands, so no split-off energy is given."]}, "run_times": {"this_property": ["r²SCAN single point (32 atoms, 3×3×3 k-mesh): 11 s on 4 vCPUs (AMD EPYC).", "r²SCAN single point (32 atoms, 100 k-points): 12 s on 16 vCPUs (AMD EPYC).", "r²SCAN single point with band energies, 2 runs (32 atoms, 3×3×3 k-mesh): 8 s (bands at 17 k-points) and 9 s (bands at 33 k-points) on 16 vCPUs (AMD EPYC).", "r²SCAN single point with band energies (32 atoms, 3×3×3 k-mesh, bands at 7 k-points): 14 s on 4 vCPUs (AMD EPYC).", "r²SCAN+SOC single point with band energies (32 atoms, 3×3×3 k-mesh, with a search for the band edges over many further k-points): 14 s on 16 vCPUs (AMD EPYC).", "Together these used 13 vCPU-minutes."]}}